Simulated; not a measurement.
{"formula": "C12H13ClN2O4", "space_group": "P2_1", "property": "effective masses", "method": {"name": "r²SCAN+rVV10 without spin–orbit coupling or phonons, as the bare bands' conductivity masses, averaged over each edge's carriers at 300 K", "program": "The DFT code and BoltzTraP2 26.3.1"}, "notes": ["A carrier's mass is the harmonic mean over directions.", "The distance to the next band is the least at one k-point, among the states within 0.1 eV of the edge.", "A density-of-states mass gives the effective density of states at 300 K, and can lie under the conductivity mass where a band isn't parabolic.", "Values are capped at 50 mₑ. A heavier mass is only rough, and the interpolation's noise can make it far too light.", "Coordinates of k are in the reciprocal axes of the conventional cell.", "The remaining notes are on the crystal's structure and ground state.", "In a crystal of molecules, the gap in r²SCAN+rVV10 was typically 35 to 45% narrower than by G₀W₀ in our tests."], "values": {"electron_mass_mₑ": 5.8, "electron_masses_by_direction_mₑ": {"along a": 2.8, "along b": 8.9, "normal to the ab plane": 22}, "electron_density_of_states_mass_mₑ": 5.1, "effective_density_of_conduction_states_at_300_K_per_cm3": 2.9e+20, "conduction_bottom_at": "zone-boundary point k = (0, 0, 0.5)", "distance_to_the_next_conduction_band_eV": 0.0, "hole_mass_mₑ": 3.5, "hole_masses_by_direction_mₑ": {"at 3° from a": 1.3, "at 3° from the normal to the ab plane": 11, "along b": "over 50"}, "hole_density_of_states_mass_mₑ": 5.5, "effective_density_of_valence_states_at_300_K_per_cm3": 3.3e+20, "valence_top_at": "zone-boundary point k = (0.5, 0, −0.5)", "distance_to_the_next_valence_band_eV": 0.0}, "structure": {"cell": {"a": 4.446, "b": 16.915, "c": 8.279, "beta": 95.97}, "sites": [["C", "2a", 0.0207, 0, 0.0017], ["C", "2a", 0.0219, 0.3958, 0.1859], ["C", "2a", 0.0202, 0.1812, 0.6622], ["C", "2a", 0.0474, 0.1163, 0.5577], ["C", "2a", 0.1358, 0.6129, 0.5896], ["C", "2a", 0.1856, 0.7413, 0.3838], ["C", "2a", 0.2052, 0.8551, 0.901], ["C", "2a", 0.2489, 0.9627, 0.095], ["C", "2a", 0.2727, 0.0529, 0.6013], ["C", "2a", 0.3402, 0.6727, 0.6318], ["C", "2a", 0.3513, 0.8878, 0.0461], ["C", "2a", 0.367, 0.7373, 0.5298], ["H", "2a", 0.0653, 0.5575, 0.968], ["H", "2a", 0.053, 0.4402, 0.5421], ["H", "2a", 0.1134, 0.563, 0.6693], ["H", "2a", 0.136, 0.3744, 0.2994], ["H", "2a", 0.2036, 0.7911, 0.3034], ["H", "2a", 0.2721, 0.7978, 0.8593], ["H", "2a", 0.288, 0.498, 0.2017], ["H", "2a", 0.3293, 0.1392, 0.8068], ["H", "2a", 0.3486, 0.9901, 0.2061], ["H", "2a", 0.3373, 0.3726, 0.7559], ["H", "2a", 0.4018, 0.4427, 0.526], ["H", "2a", 0.3666, 0.2943, 0.894], ["H", "2a", 0.53, 0.7837, 0.5623], ["O", "2a", 0.1892, 0.1863, 0.8063], ["O", "2a", 0.239, 0.409, 0.56], ["O", "2a", 0.2834, 0.9941, 0.509], ["O", "2a", 0.4457, 0.062, 0.7328], ["N", "2a", 0.1116, 0.4671, 0.1361], ["N", "2a", 0.4231, 0.3504, 0.867], ["Cl", "2a", 0.4326, 0.1678, 0.1829]], "relaxed_in": "r²SCAN+rVV10", "starting_structure": "a measured one from the Crystallography Open Database"}, "ground_state": {"method": "r²SCAN+rVV10", "program": "dft", "energy_above_hull_meV_per_atom": 198, "magnetic_order": "none"}, "notes_on_the_results": {"notes": ["Holes, whose edge lies at the zone-boundary point k = (0.5, 0, −0.5): 1.32 mₑ at 3° from a, 11.4 at 3° from the normal to the ab plane and 660 along b, with a harmonic mean of 3.54. Their density-of-states mass, with all bands and valleys, is 5.54 mₑ. At the edge's own wavevector, the next band lies 0.01 eV lower. Among the states within 0.1 eV of the edge, that vertical distance falls to zero."], "on_the_method": {"known_error": "We have no test on crystals of molecules or on bands as narrow as its electrons' and holes', whose masses depend strongly on the functional, and whose real carriers often hop as small polarons."}}, "run_times": {"this_property": ["r²SCAN+rVV10 single point with band energies, 5 runs (64 atoms, 16 k-points): from 17 s (bands at 38 k-points) to 3.9 min (bands at 320 k-points) on 16 vCPUs, summing to 7.7 min.", "BoltzTraP2, band interpolation and Boltzmann transport (64 atoms, 9 bands, 486 irreducible k-points): 4 s on 4 vCPUs (Intel Xeon).", "Together these used 2.1 vCPU-hours."]}}